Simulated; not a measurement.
{"formula": "SrLa2In9", "space_group": "P4/mmm", "property": "plasma frequency and Fermi velocity", "method": {"name": "r²SCAN", "program": "The DFT code and BoltzTraP2 26.3.1", "known_error": "In our tests on 28 metals, its plasma frequencies missed the measured ones by 13% in the median and were mostly too high, most of all in the magnets Fe and FeSn, at 1.7 and 2.6 times the measured."}, "notes": ["BoltzTraP2 interpolated the bands from 2842 irreducible k-points. The sums over the Fermi surface are at 300 K, without spin–orbit coupling. The plasma frequency is Drude's, unscreened. All electrons are taken to have one mean free path λ, which isn't calculated. Correlations that make electrons heavier are left out."], "values": {"plasma_frequency_eV": 5.37, "rms_fermi_velocity_1e5_m_per_s": 7.59, "resistivity_times_mean_free_path_1e-16_ohm_m2": 13.9, "lowest_plasma_frequency_eV": 5.31, "highest_plasma_frequency_eV": 5.41, "resistivity_times_mean_free_path_along_best_axis_1e-16_ohm_m2": 13.6, "resistivity_times_mean_free_path_along_worst_axis_1e-16_ohm_m2": 14.4}, "structure": {"cell": {"a": 4.777, "c": 14.375}, "sites": [["Sr", "1a", 0, 0, 0], ["La", "2g", 0, 0, 0.3354], ["In", "1c", 0.5, 0.5, 0], ["In", "2e", 0, 0.5, 0.5], ["In", "2h", 0.5, 0.5, 0.3343], ["In", "4i", 0, 0.5, 0.1682]], "relaxed_in": "r²SCAN", "starting_structure": "a calculated one from the Alexandria database"}, "ground_state": {"method": "r²SCAN", "program": "dft", "energy_above_hull_meV_per_atom": 44, "magnetic_order": "none"}, "notes_on_the_results": {"notes": ["The plasma frequency is 5.41 eV in the ab plane and 5.31 along c, with a root mean square of 5.37. On their own k-mesh, these sums have 0.53 states per eV and atom at the Fermi level.", "The resistivity times λ is 13.6 × 10⁻¹⁶ Ω m² in the ab plane and 14.4 along c, with a harmonic mean of 13.9."]}, "run_times": {"this_property": ["r²SCAN single point with band energies (12 atoms, 128 k-points, bands at 40 k-points): 22 s on 4 vCPUs (AMD EPYC).", "r²SCAN single point with band energies, 11 runs (12 atoms, 128 k-points): from 10 s (bands at 72 k-points) to 68 s (bands at 1,421 k-points) on 16 vCPUs (AMD EPYC), summing to 6.3 min.", "BoltzTraP2, band interpolation and Boltzmann transport, 6 runs (12 atoms, 8 bands): from 6 s (40 irreducible k-points) to 54 s (2,842 irreducible k-points) on 4 vCPUs (AMD EPYC), summing to 92 s.", "Together these used 1.8 vCPU-hours."]}}